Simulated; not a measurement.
{"formula": "Li2B4O7", "space_group": "I4_1cd", "property": "the elastic constants, and the bulk, shear and Young's moduli", "method": {"name": "small strains, starting from the crystal as relaxed in AM05", "program": "VASP 6.6.1", "run_in": "AM05", "as_run": ["VASP strained the relaxed crystal, in AM05."], "by_quantity": ["bulk modulus: AM05, Hill's mean"], "in_general": "The cell is strained slightly along each independent direction, its atoms are relaxed, and the elastic constants are read from the stresses, in the ground state's own method and magnetic order. The moduli are Hill's means for a dense polycrystal at 0 K. They say how a perfect crystal gives at first, and nothing of when it yields or breaks. Our DFT code, VASP or ABINIT gives the forces and stresses, and our own scripts fit the constants to them. Outside our DFT code they also relax the atoms, and they correct VASP's stress for its cutoff."}, "notes": ["VASP strained the relaxed crystal, in AM05."], "values": {"bulk_modulus_in_GPa": 38, "shear_modulus_in_GPa": 41, "Young's_modulus_in_GPa": 91}, "structure": {"cell": {"a": 9.521, "c": 10.796}, "sites": [["Li", "16b", 0.1664, 0.1814, 0], ["B", "16b", 0.047, 0.1135, 0.7491], ["B", "16b", 0.0789, 0.3312, 0.616], ["O", "8a", 0, 0, 0.1726], ["O", "16b", 0.0634, 0.3466, 0.0954], ["O", "16b", 0.075, 0.1746, 0.3187], ["O", "16b", 0.1275, 0.2214, 0.6843]], "relaxed_in": "AM05", "starting_structure": "a measured one from the Crystallography Open Database"}, "notes_on_the_results": {"notes": ["Elastic constants in GPa (atoms relaxed under strains of about 1%, x along a and y in the plane of a and b): C₁₁ = 119, C₁₂ = 5.8, C₁₃ = 22.3, C₃₃ = 37.6, C₄₄ = 52.8, C₆₆ = 55.1.", "A polycrystal, by Hill's mean: bulk modulus 37.6 GPa, shear modulus 41.3 GPa, Young's modulus 90.6 GPa, Poisson's ratio 0.10."]}, "run_times": {"this_calculation": ["The learned potential PET-OMat, finite-difference Hessian to precondition DFT's relaxation, 5 runs (52 atoms): 21 to 42 s each on 4 vCPUs (AMD EPYC), summing to 2.6 min.", "VASP, AM05 relaxation in a fixed cell for the elastic constants, 5 runs (52 atoms, 45 k-points): from 3.0 min (2 steps) to 20 min (4 steps) on 32 vCPUs, summing to 42 min.", "Together these used 22 vCPU-hours."]}}